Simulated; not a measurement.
{"formula": "SrB2S4", "space_group": "P2_1/c", "property": "surface energy and band edges", "of": {"face": "(1 2 0)", "termination": "2 S, with SrS at 0.18 Å beneath it as cut"}, "method": {"name": "r²SCAN on a slab, with HSE06 for the band edges that are marked so", "program": "dft", "known_error": "In our tests on ten faces, ionisation energies were on average 0.4 eV off in HSE06 and 0.8 in r²SCAN, and up to 1.1 and 1.7 too low (MgO), and seven faces' affinities 0.3 and 0.4 eV off on average, and up to 0.9 and 1.2; the surface energy is untested."}, "notes": ["The band edges are the crystal's own, and leave out the face's states in the gap.", "The cut breaks 10.5 Sr–S (2.97 to 3.47 Å) and 3.5 B–S (1.97 Å) bonds per nm², for the two new faces together.", "The slab is bare and stoichiometric. A learned potential (PET-OMat) chose its cut and starting positions, from which r²SCAN relaxed it, with its middle held. A reconstruction may have been missed.", "The remaining notes are on the crystal's structure and ground state.", "The gap in r²SCAN is typically 20 to 30% too narrow, by our tests."], "values": {"surface_energy_J_per_m2": 0.31, "ionisation_energy_eV": 5.61, "electron_affinity_eV": 2.49, "ionisation_energy_hse06_eV": 6.02, "electron_affinity_hse06_eV": 2.19, "gap_at_face_eV": 2.74, "filled_surface_states_above_valence_top_eV": 0.38, "tensile_surface_stress_averaged_over_directions_N_per_m": 0.9, "outer_atoms_move_out_from_slab_middle_A": {"S": 0.07}}, "structure": {"cell": {"a": 6.512, "b": 14.204, "c": 6.12, "beta": 109.98}, "sites": [["Sr", "4e", 0.1889, 0.1032, 0.3043], ["B", "4e", 0.2709, 0.7278, 0.8202], ["B", "4e", 0.4657, 0.5839, 0.5689], ["S", "4e", 0.0857, 0.7389, 0.0062], ["S", "4e", 0.2673, 0.0075, 0.8563], ["S", "4e", 0.3708, 0.5998, 0.8301], ["S", "4e", 0.4724, 0.1957, 0.0609]], "relaxed_in": "r²SCAN", "starting_structure": "a measured one from the Crystallography Open Database", "slab": {"atoms": 140, "thickness_A": 23.2, "surface_cell": {"a": 6.12, "b": 18.82, "gamma": 84.9}}}, "ground_state": {"method": "r²SCAN", "program": "dft", "energy_above_hull_meV_per_atom": 0, "magnetic_order": "none"}, "run_times": {"this_property": ["The learned potential PET-OMat, first guess at the structure, which DFT may not use (28 atoms): 18 s on 4 vCPUs (AMD EPYC).", "The learned potential PET-OMat, screening and relaxations of candidate slabs, 4 runs: from 2.6 min (at most 128 atoms, 1 face) to 12 min (at most 128 atoms, 14 faces) on 16 vCPUs (AMD EPYC), summing to 23 min.", "r²SCAN relaxation in a fixed cell, 6 runs (cell with vacuum): from 14 s (28 atoms, 9 k-points, 6 steps) to 61 s (140 atoms, 3 k-points, 6 steps) on 16 vCPUs (AMD EPYC), summing to 3.7 min.", "r²SCAN single point, 9 runs: from 11 s (28 atoms, 40 k-points) to 74 s (140 atoms, 8 k-points, cell with vacuum) on 16 vCPUs (AMD EPYC), summing to 5.0 min.", "r²SCAN single point, 3 runs: from 16 s (28 atoms, 4 k-points, cell with vacuum) to 61 s (56 atoms, 2 k-points, cell with vacuum) on 4 vCPUs (AMD EPYC), summing to 1.7 min.", "r²SCAN single point with band energies, 3 runs (cell with vacuum): from 50 s (56 atoms, 16 k-points, bands at 20 k-points) to 4.5 min (140 atoms, 8 k-points, bands at 11 k-points) on 16 vCPUs (AMD EPYC), summing to 7.1 min.", "r²SCAN single point with band energies, 2 runs (28 atoms, bands at 1 k-point): 13 s (12 k-points) and 28 s (16 k-points) on 4 vCPUs (AMD EPYC).", "HSE06 single point with band energies (28 atoms, 12 k-points, bands at 1 k-point): 23 s on 16 vCPUs (AMD EPYC).", "HSE06 single point, 2 runs (cell with vacuum): 1.7 min (28 atoms, 4 k-points) and 9.6 min (56 atoms, 2 k-points) on 16 vCPUs (AMD EPYC).", "HSE06 single point (84 atoms, 2 k-points, cell with vacuum): 21 min on 32 vCPUs (AMD EPYC).", "Together these used 25 vCPU-hours.", "These runs were for 3 cuts of its faces together."]}}